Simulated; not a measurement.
{"material": "amorphous SiO₂/largely crystalline HfO₂ with an oxide layer of 50% Al and 50% In", "family": "dipole layers between amorphous silica and largely crystalline hafnia", "design": {"dopant": "Al", "codopant": "In", "share": 50}, "added_cations_1e14_per_cm2": {"Al": 3.63, "In": 3.63}, "method": "Learned potentials made this structure. NEP89 quenched the two films, and PET-MAD relaxed them, and then, with every mass set to 25 u, melted the middle of the stack at 5000 K, held it at 3200 K for 4.5 ps, cooled it to 1400 K in 9 ps and then to 100 K, and relaxed it. r²SCAN at 500 eV (PAW, Γ point, dipole correction) then relaxed it for up to 12 steps, towards 0.12 eV/Å. Atoms tagged 0 stayed where the potentials put them, and those tagged 2 moved as one body. The undoped stacks' and crystalline oxides' values were calculated beforehand in the DFT code, with the same PAW files. A threshold shift is the vacuum step of a blank, which is the same stack with a layer of HfO₂, less this stack's.", "check_against_measurements": "This method missed its check: for six elements, differences between mean shifts were 0.32 V off, where 0.25 was allowed and predicting no change gives 0.44. That supports a large change's direction, and not its size. The other quantities are unchecked. Measured with Al alone, in other stacks: +40 mV for each 10¹⁴/cm² (Suarez-Segovia et al., IEEE Electron Device Letters), and +0.12 V for 0.56 nm of its oxide (Zheng et al., IEEE Transactions on Electron Devices, 2022). No measured shift was compared for In.", "limits": "There is no silicon channel, gate metal or fixed charge, and the layer was put at the interface by hand. The potentials have no explicit long-range electrostatics. PET-MAD's energies favour large dipoles more than r²SCAN's do, so it probably exaggerates differences between layers. The slab's free faces can set its gap. The melt's height is fixed by an assumed volume for each oxide, which the added thickness mostly repeats.", "note": "This is one small glass. Its step scatters from glass to glass by 0.6 to 1.2 V, depending on the layer, so only the mean of many is a prediction. A state's shares are as the DFT code divides it among the atoms, and another division would give other shares.", "zero_of_the_shifts": "The blank only adds HfO₂ to HfO₂, which should shift nothing, yet its vacuum step lies 0.26 ± 0.05 V from that of the stack with no layer, for an unknown cause. So the zero of these shifts is unsure by about that much, and those from the blank were mostly more negative than the measured ones.", "threshold_shift_of_all_cells_V": {"mean": 0.037, "standard_error": 0.075, "cells": 128, "mean_from_the_stack_with_no_layer": 0.302}, "r2SCAN": {"vacuum_step_hafnia_less_silica_eV": -0.924, "slab_gap_eV": 2.85, "highest_filled_state_shares": {"O": 0.93, "Si": 0.0, "Hf": 0.04, "In": 0.01, "Al": 0.01}, "lowest_empty_state_shares": {"O": 0.5, "Si": 0.02, "Hf": 0.04, "In": 0.43, "Al": 0.01}, "threshold_shift_V": -0.625, "largest_force_left_eV_per_angstrom": 0.076, "dopants": {"Al": {"effective_coordination_number": 4.4, "oxygen_bond_angstrom": 1.8, "share_of_its_oxygens_on_Si": 0.11, "share_of_its_oxygens_on_Hf": 0.94}, "In": {"effective_coordination_number": 4.85, "oxygen_bond_angstrom": 2.154, "share_of_its_oxygens_on_Si": 0.33, "share_of_its_oxygens_on_Hf": 0.83}}, "Si_O_Si_bridges": 43, "oxygens_on_one_Si": 10, "O_O_bonds": 0}, "structure_from_the_learned_potentials": {"cell_angstrom": [10.5, 10.5, 29.0], "elements": "O O Si O O O O O O O Si O O O Si Si O O Si Si O O Si Si O O Si O Si Si O Si Si Si Si Si O Si Si O Si O Si O O O O O Si O O O O O O Si O O O O O O O Si O O Si O O O O O Hf O O Hf O O O O O Hf Hf Hf O Hf O O O O Hf O O O Hf O O Hf Hf O O O O O O O Hf O O O Hf Hf Hf O O O O O O O O Hf O O O Hf Hf Hf O Hf O Hf O O Hf O O O O Hf Hf Hf O O O O O In In O Al Al In O O O O In O O Al Al O O", "tags": "01011101001011010000100101111100011100000000010100001111011111011111100021121221221111222221221111221121121221112112212122112112122221121122122111111111111111111111", "positions_angstrom": [[8.918, 8.432, 8.517], [2.069, 1.085, 13.206], [9.775, 1.052, 7.283], [8.167, 0.069, 10.14], [9.119, 8.528, 11.168], [5.809, 0.46, 11.199], [4.837, 8.443, 8.115], [0.428, 8.274, 12.951], [6.283, 1.078, 8.73], [0.777, 1.049, 6.696], [5.023, 8.994, 13.91], [5.702, 6.305, 5.686], [1.944, 1.733, 9.405], [4.864, 6.626, 10.124], [7.134, 6.383, 6.558], [0.514, 1.435, 12.853], [3.78, 4.45, 5.431], [2.109, 9.531, 5.571], [1.842, 8.138, 6.412], [5.511, 2.351, 8.085], [5.087, 5.041, 19.826], [2.535, 3.349, 7.385], [4.111, 5.93, 6.082], [7.993, 3.989, 10.563], [6.579, 3.515, 7.862], [10.024, 0.123, 12.918], [0.612, 1.055, 10.035], [2.364, 6.358, 11.583], [10.324, 9.355, 11.894], [8.19, 8.97, 9.904], [4.159, 5.885, 7.706], [8.142, 3.76, 7.584], [2.794, 3.078, 8.954], [8.915, 5.02, 13.257], [2.664, 4.796, 11.354], [1.102, 3.983, 13.9], [8.94, 2.442, 6.984], [2.239, 0.499, 6.269], [9.228, 8.556, 6.926], [8.087, 7.658, 6.157], [5.133, 6.892, 8.549], [8.111, 5.044, 6.559], [3.501, 2.99, 6.12], [4.367, 2.756, 9.154], [4.866, 2.257, 6.61], [9.01, 4.389, 11.776], [2.849, 6.98, 5.763], [6.752, 4.992, 10.677], [3.508, 9.333, 8.444], [3.264, 0.193, 7.55], [6.653, 6.576, 8.101], [2.259, 8.384, 7.981], [6.585, 8.643, 10.158], [0.177, 2.631, 13.917], [7.734, 4.432, 14.219], [5.299, 9.451, 10.862], [0.204, 7.961, 6.469], [2.272, 4.304, 9.859], [7.438, 2.492, 10.784], [4.252, 4.48, 11.52], [4.993, 8.809, 12.304], [0.754, 10.025, 10.692], [8.663, 4.085, 9.095], [6.939, 1.082, 10.229], [3.887, 9.6, 10.019], [1.84, 3.96, 12.462], [5.396, 5.6, 11.282], [0.25, 1.968, 11.327], [10.426, 5.148, 13.923], [9.102, 10.183, 6.674], [2.8, 1.732, 5.338], [9.939, 0.973, 8.903], [10.294, 7.985, 23.235], [4.911, 7.8, 19.671], [7.133, 9.735, 17.618], [6.794, 2.738, 23.238], [1.65, 5.086, 19.962], [1.547, 4.031, 23.61], [3.294, 1.262, 21.848], [2.233, 10.142, 15.767], [10.292, 9.237, 21.652], [3.294, 2.736, 23.236], [6.679, 6.267, 14.42], [10.211, 9.138, 19.5], [1.386, 7.323, 15.297], [8.616, 6.371, 18.309], [8.544, 1.592, 23.662], [3.294, 6.513, 21.85], [6.795, 6.512, 21.85], [8.543, 9.281, 23.61], [8.544, 5.4, 22.137], [8.048, 1.97, 16.259], [10.295, 6.515, 21.846], [1.543, 1.59, 23.66], [1.764, 0.858, 17.96], [5.058, 2.654, 20.244], [1.514, 10.347, 19.972], [10.331, 3.793, 19.564], [3.294, 7.986, 23.237], [5.044, 1.59, 23.661], [8.436, 10.345, 19.927], [4.861, 8.037, 16.725], [10.294, 1.264, 21.849], [2.95, 9.651, 18.003], [8.768, 2.586, 19.215], [5.045, 6.84, 23.662], [2.91, 8.337, 16.376], [6.793, 9.236, 21.653], [10.293, 3.987, 21.655], [5.175, 10.307, 19.976], [6.736, 8.826, 19.558], [8.307, 1.002, 17.911], [6.796, 7.985, 23.237], [1.318, 7.752, 19.991], [6.786, 7.267, 18.081], [5.04, 4.031, 23.61], [8.541, 4.032, 23.612], [10.394, 5.182, 18.119], [6.794, 1.263, 21.85], [1.349, 2.583, 19.142], [8.546, 6.84, 23.662], [5.044, 0.15, 22.137], [7.218, 4.637, 17.829], [10.271, 0.148, 17.942], [3.294, 3.986, 21.652], [3.321, 3.584, 19.544], [6.836, 3.671, 19.544], [1.543, 0.151, 22.134], [8.183, 7.229, 16.035], [5.044, 5.401, 22.137], [5.043, 9.28, 23.61], [8.543, 0.151, 22.137], [6.794, 3.985, 21.654], [3.552, 1.738, 18.498], [3.099, 8.637, 19.689], [1.542, 9.281, 23.608], [6.462, 1.949, 18.322], [8.514, 5.102, 20.011], [3.294, 9.235, 21.652], [10.294, 2.736, 23.238], [3.187, 1.081, 14.84], [1.543, 5.401, 22.137], [1.543, 6.84, 23.662], [8.54, 7.803, 19.782], [4.793, 10.491, 14.405], [2.132, 2.124, 16.355], [5.65, 5.363, 15.821], [2.193, 7.278, 13.32], [6.574, 3.388, 16.07], [6.363, 8.374, 14.654], [6.653, 8.344, 16.573], [3.176, 3.584, 16.225], [4.898, 6.193, 18.014], [5.681, 6.228, 12.739], [8.529, 6.615, 13.375], [2.703, 7.015, 17.985], [3.736, 8.082, 14.379], [9.905, 7.411, 14.846], [2.189, 4.373, 14.996], [10.318, 7.643, 18.011], [5.078, 1.302, 19.142], [1.15, 6.454, 18.72], [4.534, 2.665, 15.509], [3.587, 4.421, 17.705]]}, "structure_after_r2SCAN": {"cell_angstrom": [10.5, 10.5, 29.0], "elements": "O O Si O O O O O O O Si O O O Si Si O O Si Si O O Si Si O O Si O Si Si O Si Si Si Si Si O Si Si O Si O Si O O O O O Si O O O O O O Si O O O O O O O Si O O Si O O O O O Hf O O Hf O O O O O Hf Hf Hf O Hf O O O O Hf O O O Hf O O Hf Hf O O O O O O O Hf O O O Hf Hf Hf O O O O O O O O Hf O O O Hf Hf Hf O Hf O Hf O O Hf O O O O Hf Hf Hf O O O O O In In O Al Al In O O O O In O O Al Al O O", "tags": "01011101001011010000100101111100011100000000010100001111011111011111100021121221221111222221221111221121121221112112212122112112122221121122122111111111111111111111", "positions_angstrom": [[8.918, 8.432, 8.517], [1.925, 1.073, 13.118], [9.775, 1.052, 7.283], [8.159, 0.052, 10.121], [9.087, 8.506, 11.146], [5.806, 0.448, 11.194], [4.837, 8.443, 8.115], [0.327, 8.342, 12.981], [6.283, 1.078, 8.73], [0.777, 1.049, 6.696], [4.896, 8.931, 13.852], [5.702, 6.305, 5.686], [1.948, 1.736, 9.429], [4.824, 6.62, 10.107], [7.134, 6.383, 6.558], [0.374, 1.455, 12.803], [3.78, 4.45, 5.431], [2.109, 9.531, 5.571], [1.842, 8.138, 6.412], [5.511, 2.351, 8.085], [4.9, 4.916, 19.698], [2.535, 3.349, 7.385], [4.111, 5.93, 6.082], [7.948, 3.981, 10.541], [6.579, 3.515, 7.862], [9.861, 0.165, 12.86], [0.597, 1.074, 10.039], [2.266, 6.383, 11.488], [10.242, 9.386, 11.885], [8.165, 8.955, 9.89], [4.159, 5.885, 7.706], [8.142, 3.76, 7.584], [2.794, 3.078, 8.954], [8.827, 5.054, 13.207], [2.563, 4.817, 11.303], [0.982, 3.991, 13.842], [8.94, 2.442, 6.984], [2.239, 0.499, 6.269], [9.228, 8.556, 6.926], [8.087, 7.658, 6.157], [5.133, 6.892, 8.549], [8.111, 5.044, 6.559], [3.501, 2.99, 6.12], [4.367, 2.756, 9.154], [4.866, 2.257, 6.61], [8.954, 4.442, 11.727], [2.849, 6.98, 5.763], [6.645, 4.905, 10.624], [3.508, 9.333, 8.444], [3.264, 0.193, 7.55], [6.653, 6.576, 8.101], [2.259, 8.384, 7.981], [6.561, 8.636, 10.134], [0.052, 2.649, 13.866], [7.653, 4.41, 14.138], [5.283, 9.449, 10.844], [0.204, 7.961, 6.469], [2.225, 4.316, 9.802], [7.454, 2.467, 10.786], [4.141, 4.479, 11.507], [4.947, 8.777, 12.252], [0.717, 10.055, 10.715], [8.663, 4.085, 9.095], [6.937, 1.069, 10.23], [3.87, 9.618, 10.008], [1.705, 4.003, 12.399], [5.317, 5.56, 11.245], [0.148, 2.009, 11.282], [10.326, 5.166, 13.888], [9.102, 10.183, 6.674], [2.8, 1.732, 5.338], [9.939, 0.973, 8.903], [10.093, 7.843, 23.074], [4.701, 7.673, 19.538], [6.962, 9.625, 17.494], [6.592, 2.595, 23.077], [1.445, 4.959, 19.796], [1.345, 3.888, 23.449], [3.092, 1.12, 21.687], [2.049, 10.092, 15.672], [10.091, 9.094, 21.491], [3.092, 2.593, 23.075], [6.559, 6.196, 14.376], [10.014, 9.019, 19.334], [1.249, 7.236, 15.229], [8.414, 6.25, 18.148], [8.343, 1.449, 23.501], [3.092, 6.37, 21.689], [6.594, 6.37, 21.689], [8.341, 9.138, 23.449], [8.343, 5.257, 21.976], [7.879, 1.87, 16.103], [10.093, 6.372, 21.685], [1.341, 1.447, 23.499], [1.57, 0.739, 17.778], [4.86, 2.518, 20.082], [1.308, 10.211, 19.81], [10.126, 3.674, 19.409], [3.093, 7.844, 23.076], [4.842, 1.447, 23.5], [8.245, 10.219, 19.778], [4.686, 7.96, 16.614], [10.092, 1.121, 21.688], [2.762, 9.537, 17.884], [8.572, 2.462, 19.057], [4.843, 6.697, 23.501], [2.756, 8.266, 16.269], [6.592, 9.093, 21.492], [10.092, 3.844, 21.494], [4.997, 10.186, 19.815], [6.536, 8.703, 19.424], [8.129, 0.894, 17.754], [6.594, 7.842, 23.076], [1.089, 7.609, 19.828], [6.57, 7.143, 17.967], [4.838, 3.888, 23.449], [8.339, 3.89, 23.451], [10.193, 5.069, 17.956], [6.593, 1.12, 21.689], [1.134, 2.463, 18.963], [8.345, 6.697, 23.501], [4.842, 0.007, 21.976], [7.015, 4.519, 17.682], [10.074, 0.035, 17.781], [3.092, 3.844, 21.491], [3.109, 3.43, 19.406], [6.63, 3.537, 19.396], [1.341, 0.008, 21.974], [8.005, 7.104, 15.975], [4.842, 5.258, 21.976], [4.842, 9.138, 23.449], [8.341, 0.009, 21.976], [6.592, 3.842, 21.493], [3.344, 1.592, 18.371], [2.878, 8.491, 19.554], [1.34, 9.138, 23.447], [6.266, 1.824, 18.16], [8.315, 4.968, 19.849], [3.093, 9.092, 21.492], [10.093, 2.594, 23.077], [3.04, 1.014, 14.745], [1.342, 5.258, 21.976], [1.341, 6.697, 23.501], [8.359, 7.68, 19.609], [4.655, 10.419, 14.362], [1.971, 2.073, 16.214], [5.456, 5.261, 15.686], [2.011, 7.212, 13.255], [6.4, 3.286, 15.944], [6.227, 8.307, 14.599], [6.466, 8.245, 16.479], [3.038, 3.512, 16.102], [4.698, 6.078, 17.903], [5.616, 6.207, 12.676], [8.425, 6.634, 13.339], [2.52, 6.898, 17.843], [3.587, 8.034, 14.267], [9.764, 7.4, 14.859], [2.079, 4.381, 14.923], [10.131, 7.538, 17.805], [4.886, 1.172, 18.979], [0.95, 6.329, 18.546], [4.381, 2.585, 15.386], [3.429, 4.299, 17.601]]}, "run_times": ["melt and quench of 2 cells with the learned potential PET-MAD, 64 runs (164 atoms): 1,983 to 5,738 s each on 4 vCPUs (AMD EPYC, Intel Xeon).", "r²SCAN relaxation, 128 runs (164 atoms): 97 to 1,461 s each on 16 vCPUs (AMD EPYC, Intel Xeon).", "HSE06 single point, 4 runs (164 atoms): 412 to 609 s each on 16 vCPUs (AMD EPYC)."]}